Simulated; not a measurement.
{"formula": "La2Rh4AuSn3", "space_group": "P-4m2", "property": "optical response and colour of a metal", "method": {"name": "r²SCAN", "program": "dft", "known_error": "In our tests on 21 metals, its reflectance near 633 nm missed the measured one by 4 percentage points in the median, but by 19 to 28 in copper, TiN and AuAl₂, and in an earlier test by 38 in VN."}, "notes": ["The spectrum is that of independent particles, without local fields or spin–orbit coupling. The free electrons' damping isn't calculated, but taken as 0.1 eV. The transitions between bands are smeared by 0.1 eV, and their lifetimes, which would smooth peaks and dips, are left out.", "A reflectance is a flat surface's at normal incidence, and the colour is that of its mirror reflection in daylight. They and ε are means over polarisations. The film is free-standing and has that mean ε, and the sunlight is AM1.5G. The sphere is far smaller than the wavelength, and a value for a range is a mean over photon energy.", "r²SCAN misplaces the f levels of La, so the transitions from or to them are unreliable.", "The lowest plasmon is taken as the first energy at which ε₁ rises through zero with an ε₂ under 2, or under 5 if that zero is sharp. The strongest peak of energy loss can lie far higher. Over 8 eV ε₁ often grazes zero, so the plasmon can be many eV wide, and another zero could have counted. Its energy hasn't been tested against measurement."], "values": {"unscreened_plasma_energy_of_free_electrons_eV": 3.43, "least_unscreened_plasma_energy_over_polarisations_eV": 2.37, "polarisation_of_plasmon_and_onset": "across c", "lowest_plasmon_eV": 12.13, "interband_onset_eV": null, "reflectance_percent": {"450 nm": 52, "550 nm": 51, "633 nm": 54, "650 nm": 54}, "permittivity_at_633_nm": {"ε1": -2.0, "ε2": 18}, "interband_ε2": {"0.5 eV": 76, "0.75 eV": 45, "1 eV": 36, "1.25 eV": 27, "1.5 eV": 20, "2 eV": 17, "3 eV": 9.6, "5 eV": 6.2}, "plasmonic_quality_−ε1/ε2_at_633_nm": 0.11, "colour_CIELAB": {"L*": 77, "a*": 1, "b*": 0, "C*": 1}, "sunlight_absorbed_by_an_opaque_piece_percent": 42, "daylight_through_a_10_nm_film_percent": 27, "width_of_hyperbolic_range_eV": 0.0, "absorption_of_a_small_sphere_in_water_um2_per_um3": {"400 to 700 nm": 19, "700 to 1350 nm": 6.1}, "mean_interband_ε2_from_800_to_2500_nm": 37}, "structure": {"cell": {"a": 4.383, "c": 11.17}, "sites": [["La", "2g", 0, 0.5, 0.2595], ["Rh", "1a", 0, 0, 0], ["Rh", "1b", 0.5, 0.5, 0], ["Rh", "2g", 0, 0.5, 0.6432], ["Au", "1c", 0.5, 0.5, 0.5], ["Sn", "1d", 0, 0, 0.5], ["Sn", "2g", 0, 0.5, 0.8745]], "relaxed_in": "r²SCAN", "starting_structure": "a calculated one from the Alexandria database"}, "ground_state": {"method": "r²SCAN", "program": "dft", "energy_above_hull_meV_per_atom": 65, "magnetic_order": "none"}, "notes_on_the_results": {"notes": ["The free electrons' plasma energy is 3.43 eV (3.9 across c and 2.4 along c). The plasmon is given for light polarised across c, where the crystal conducts best. That polarisation's ε₁ first rises through zero at 3.90 eV, but with an ε₂ of 7.1 that is too damped to count as a plasmon. The lowest zero that is sharp, or has little loss, is the plasmon at 12.13 eV.", "For light polarised across c, the ε₂ of the transitions between bands is already over 1 at 0.3 eV, the lowest energy that is looked at, so no onset is given. A clear window, in which it stays under 1 just above the plasmon, is looked for only where the plasmon lies under 5 eV.", "The absorption of a small sphere of it in water has no strong, clear peak between 0.5 and 5 eV, but rises to 64 μm² per μm³ by 5 eV. The sphere's plasmon needs ε₁ near −3.5 and a small ε₂.", "From 4.52 eV to 6.06 eV, ε₁ is negative for one polarisation and positive for another, and that is the widest of several such stretches. But to count as hyperbolic it has to be larger in size than ε₂ in both, and no such range is 0.05 eV wide. Within that stretch it comes nearest at 5.49 eV, where ε is 0.69 + 6.7i across c and −0.73 + 7.3i along c."]}, "run_times": {"this_property": ["r²SCAN single point with independent-particle optics (10 atoms, 294 k-points, 147-point k-mesh for the optics, 185 bands, k·p interpolation between the k-points): 2.5 min on 4 vCPUs (AMD EPYC)."]}}